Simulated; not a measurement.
{"formula": "KNaNdTaO5", "space_group": "P4/nmm", "property": "refractive index and optical absorption", "method": {"name": "r²SCAN by independent particles, moved to HSE06's gap, without excitons, local fields, phonons or spin–orbit coupling", "program": "our DFT code"}, "notes": ["The 4f electrons of Nd are held in the core, so every transition from or to them is missing, and the real crystal can absorb light below these onsets.", "The onsets share the error of HSE06's gap. In our tests on 35 oxides of early transition metals to which it gave over 4 eV, HSE06's gap was always wider than the measured one, mostly an edge of absorption, by 1.0 eV on average.", "The remaining notes are on the crystal's structure and ground state.", "Nd is calculated as trivalent, with its 4f electrons held in the core, so their moment and levels are left out. Its PAW file is pslibrary's, regenerated with an added f projector that was set by agreement with VASP.", "The gap in r²SCAN is usually too narrow, but the 4f levels that are left out, above all Pr's and Tb's, can really lie inside a wide gap, and make the real one narrower still.", "The ground state's values with spin–orbit coupling are our DFT code's without it, plus the changes that VASP finds in r²SCAN, since our DFT code can't add it with our PAW files that hold 4f electrons in the core."], "values": {"refractive_index_at_long_wavelengths": 1.83, "electronic_permittivity": 3.34, "refractive_index_at_589_nm": 1.86, "refractive_index_at_589_nm_by_polarisation": {"across c": 1.86, "along c": 1.85}, "birefringence_at_long_wavelengths": 0.006, "birefringence_at_589_nm": 0.008, "abbe_number": 43, "onset_of_direct_absorption_at_1_per_μm_eV": 5.95, "onset_above_band_gap_eV": 0.97, "onset_of_direct_absorption_at_10_per_μm_eV": 6.51, "direct_absorption_at_589_nm_per_μm": 0, "efficiency_of_an_ideal_solar_cell_0.5_μm_thick_by_direct_absorption_percent": 0.0}, "structure": {"origin_choice": 2, "cell": {"a": 5.742, "c": 8.246}, "sites": [["K", "2a", 0.75, 0.25, 0], ["Na", "2c", 0.25, 0.25, 0.2409], ["Nd", "2b", 0.75, 0.25, 0.5], ["Ta", "2c", 0.25, 0.25, 0.7431], ["O", "2c", 0.25, 0.25, 0.9664], ["O", "8j", 0.0201, 0.0201, 0.6726]], "relaxed_in": "r²SCAN", "starting_structure": "a calculated one from the Materials Project"}, "ground_state": {"method": "r²SCAN", "program": "our DFT code", "energy_above_hull_meV_per_atom": 0, "magnetic_order_without_4f_moments": "none"}, "notes_on_the_results": {"notes": ["Every transition is moved up by 1.04 eV, which makes the least direct gap 4.98 eV, as in HSE06. That is also its band gap.", "The transition across r²SCAN's least direct gap, at Z, is forbidden or nearly so: its Kane energy 2|p|²/m is under 0.01 eV. The first transition at that point whose mean Kane energy is 1 eV or more lies 1.84 eV higher.", "Direct absorption that is under 1 per μm, but can still matter in a thick piece, begins at the least direct gap of 4.98 eV.", "Some polarisation reaches 1 per μm at 5.89 eV, and at 6.38 eV all of them do, a spread of 0.49 eV. By axis, it is first reached at 5.89 eV across c and 6.38 eV along c.", "Up to 12 eV, the mean ε₂, smoothed, has 5 peaks, of which the lowest in energy and the most prominent are 3.1 at 6.9 eV, 4.3 at 7.9 eV, 5.2 at 9.3 eV and 5.5 at 10.2 eV."], "on_the_method": {"known_error": "We have no test with 4f electrons held in the core, and in our tests on 54 other crystals with direct gaps over 1.2 eV, it missed the refractive index measured below the gap by 3% on average."}}, "run_times": {"this_property": ["Our DFT code, HSE06 single point (18 atoms, 32 k-points): 30 s on 16 vCPUs (AMD EPYC).", "Our DFT code, r²SCAN single point with independent-particle optics, 2 runs (18 atoms, 64 k-points): 21 s (1 k-point for the optics, 53 empty bands) and 4.2 min (77 empty bands) on 4 vCPUs (AMD EPYC).", "Together these used 26 vCPU-minutes."]}}